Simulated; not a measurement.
{"formula": "MgPdZn4", "space_group": "F-43m", "property": "Bader charges", "method": {"name": "r²SCAN, with Bader's analysis of the density", "program": "our DFT code", "known_error": "In our tests on over 100 crystals, our DFT code's and VASP's mean charges of an element differed by 0.01 e in the median, and by about 0.3 e at most, in perchlorates, where our DFT code's match a calculation with all the electrons."}, "notes": ["A Bader charge is not an oxidation state: in a salt it's usually smaller, and in an alloy it also counts how the atoms share the space.", "Our own script averages the atoms' charges, and gives any maximum of the density on a bond between two like atoms of a non-metal or metalloid to those atoms.", "Electrons between the atoms, as in an electride, count as an atom's unless the density has a maximum there."], "values": {"mean_charges_e": {"Mg": 1.62, "Pd": -0.87, "Zn": -0.19}, "mean_basin_volumes_Å3": {"Mg": 5.9, "Pd": 21.9, "Zn": 14.8}}, "structure": {"cell": {"a": 7.033}, "sites": [["Mg", "4a", 0, 0, 0], ["Pd", "4c", 0.25, 0.25, 0.25], ["Zn", "16e", 0.6244, 0.6244, 0.6244]], "relaxed_in": "r²SCAN", "starting_structure": "a calculated one from the Alexandria database"}, "ground_state": {"method": "r²SCAN", "program": "our DFT code", "energy_above_hull_meV_per_atom": 27, "magnetic_order": "none"}, "run_times": {"this_property": ["Our DFT code, r²SCAN single point with Bader charges (6 atoms, 1,024 k-points): 9 s on 4 vCPUs (AMD EPYC)."]}}